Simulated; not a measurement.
{"step": "ZrBr4* + AlI2* → AlBrI2* + ZrBr3*", "face": "D0₂₃-ZrAl₃(110)", "about": "Part of a network of reactions for the thermal atomic layer deposition of ZrAl3 on itself. The slab was cut from the crystal at rev-vdW-DF2's lattice (a = 4.007, c = 17.296 Å), and is 8.6 Å thick, with its lowest 57% of atoms held and Al outermost. In rev-vdW-DF2 it had the lowest surface energy of 26 endings of 5 low-index faces that aren't polar, each in its smallest cell, at chemical potentials midway between those of the film's equilibria with its two neighbouring solids. In rev-vdW-DF2's tests of this slab with Cl, CO and an adatom, a finer k-mesh than the energies' moved an energy of adsorption by up to 0.03 eV (1.9%), a wider cell (where the site was the same) by 0.01 eV (0.7%), and more held layers by 0.05 eV (3.6%), where the percentages are of those energies' mean size. The film is taken to be this form of the crystal, though it may grow in another, or be amorphous.", "method": "Plane-wave PAW DFT in our DFT code. rev-vdW-DF2 made the structures and vibrations, from starts that learned potentials proposed, and r²SCAN+rVV10, optB88-vdW and RPBE are single points on those structures. optB88-vdW is close kin to rev-vdW-DF2, so their agreement shows little, and RPBE has no dispersion, so it binds large fragments too weakly. A star marks what is adsorbed. Each fragment is alone in its cell on a clean face, where a film that grows is crowded and rough. Energies are electronic, with no zero-point energy unless they say so. The slab is Al66Zr18, with its lowest 48 atoms held, in a cell of 1.47 nm² by 25 Å, with a dipole correction. Its k-mesh is 2×2 shifted for structures and 3×3 shifted for energies, which are extrapolated from a Gaussian smearing of 0.2 eV. Each energy had a search for lower electronic states. rev-vdW-DF2's also tested for a magnet, and the other methods have spin only where it found one. Wavenumbers are with the slab held still, so by the reduced mass the stretch of a bond to one of its atoms is too low, by up to about half where that atom is much the lighter. Reactants and products are each at their lowest found, and apart, from runs that aren't among those timed here. For a metal complex that any cycle doses, a whole silane, H2, O2, O3 and N2O, that is only among the forms in which it lands from the gas. Atoms count as bonded within 1.22 times the sum of their covalent radii plus 0.1 Å, and hollows of different stacking aren't told apart.", "search": "The learned potential PET-MAD began 18 scans and 40 guesses with the bonds half made, and refined the lowest, which it also tried at 24 other places. Another learned potential climbed from 32 copies of the lowest tops. DFT tried 3 of the lowest paths, and a lower one may exist. Moves between sites and conformers are taken to be faster than the step. One calculator jumped between all these structures, which is the likely cause of any warning on its trajectory's energy.", "known_errors": ["Against 15 barriers of small molecules on Ru, Rh, Ir and NiAl, derived from measurements (three are those of functionals that match molecular beams, one of them RPBE), the mean absolute error was 0.41 eV (46% of the mean size) in rev-vdW-DF2, 0.50 (55%) in r²SCAN+rVV10, 0.35 (39%) in optB88-vdW and 0.16 (18%) in RPBE. On average rev-vdW-DF2 put the 7 from the gas 0.56 eV (77%) too low, the 5 splittings on the surface 0.29 eV (31%) too low and the 3 recombinations 0.28 eV (22%) too high. In rev-vdW-DF2, 29 differences between them of over 0.2 eV (0.87 on average) were 58% off, and 86% had the right sign. So rev-vdW-DF2 missed our pass mark (0.2 eV and 25%, with differences under 50% off and 85% right in sign). RPBE met it. Trends between faces are barely tested. No measured case had a halogen, a precursor or a large ligand, or was on Mo or a silicide.", "In all 26 whole reactions that were checked against tabulated enthalpies (of metal halides, carbonyls and RuO₄), all four methods put the way from the gaseous precursor to the film too far uphill, by a mean 1.6 to 1.9 eV a molecule (47% to 57% of the mean size). Their spread doesn't show this error, and how it's shared among the steps is unknown.", "A random 162 steps were searched again on PET-MAD alone, about three times as hard and from another seed. In rev-vdW-DF2 its top was over 0.1 eV lower (about 14% of a typical barrier) in 24, and that much higher in 11. Only 10 of the lower ones were converged saddles that lead to the products, and those were at most 0.5 eV lower.", "As a test of the program alone, VASP made r²SCAN+rVV10 single points on the same structures for 1099 steps of smaller fragments without spin. Its barriers differed from our DFT code's by a mean 0.004 eV (0.6% of their mean size), and by at most 0.03."], "outcome": "The top is a saddle that was converged on DFT's forces, with a negative curvature along its mode. DFT relaxations from its two sides gave the structures before and after it. Those could stop at 0.05 eV/Å, so either may be a shelf and no true minimum.", "top_above_the_reactants_eV": {"rev-vdW-DF2": 0.71, "r²SCAN+rVV10": 0.81, "optB88-vdW": 0.68, "RPBE": 0.85, "range": "0.17 eV, 22% of their mean size (0.13 eV without RPBE)"}, "reaction_energy_eV": {"rev-vdW-DF2": 0.45, "r²SCAN+rVV10": 0.52, "optB88-vdW": 0.46, "RPBE": 0.41, "range": "0.11 eV, 24% of their mean size (0.07 eV without RPBE)", "signs": "agree"}, "rates": {"about": "By transition-state theory, at kT/h over the highest in free energy of the top and the two sides, with no tunnelling, diffusion or count of equivalent paths. Where two fragments meet, a constant is per site, and is to be multiplied by both coverages. The adsorbate's atoms vibrate harmonically on a rigid slab, with imaginary modes and those under 50 cm⁻¹ raised to that, which understates the entropy of what is loosely bound.", "°C": [200, 300, 400], "forward": {"rev-vdW-DF2_zero_point_change_to_the_top_eV": -0.01, "rev-vdW-DF2_prefactor_over_the_top_at_300_°C_per_s": "5.3e+12", "log10_rate_constant_per_s": {"rev-vdW-DF2": [5.3, 6.6, 7.5], "r²SCAN+rVV10": [4.2, 5.7, 6.8], "optB88-vdW": [5.6, 6.8, 7.7], "RPBE": [3.8, 5.4, 6.5], "range": [1.8, 1.4, 1.2], "range_without_RPBE": [1.4, 1.1, 0.9]}}, "backward": {"rev-vdW-DF2_zero_point_change_to_the_top_eV": -0.01, "rev-vdW-DF2_prefactor_over_the_top_at_300_°C_per_s": "1.9e+12", "log10_rate_constant_per_s": {"rev-vdW-DF2": [9.6, 10.1, 10.4], "r²SCAN+rVV10": [9.2, 9.8, 10.2], "optB88-vdW": [9.9, 10.3, 10.6], "RPBE": [7.6, 8.5, 9.0], "range": [2.3, 1.8, 1.6], "range_without_RPBE": [0.7, 0.5, 0.4]}}}, "in_rev-vdW-DF2": {"apart": {"ZrBr4*": "Zr to 4 Al and 1 Zr; Br to 1 Al (×4)", "AlI2*": "Al to 4 Al and 1 Zr; I to 1 Al (×2)", "AlBrI2*": "Al to 4 Al and 1 Zr; Br to 1 Al; I to 1 Al (×2)", "ZrBr3*": "Zr to 4 Al and 1 Zr; Br to 1 Al (×3)"}, "along_the_path": {"before": {"eV_against_the_top_on_the_structures_mesh": -0.53, "parting_Zr1–Br4_Å": 2.69, "forming_Br4–Al6_Å": 4.59, "bonded": "Zr to 4 Al and 1 Zr; Br to 1 Al (×4); Al to 4 Al and 1 Zr; I to 1 Al"}, "top": {"eV_against_the_top_on_the_structures_mesh": 0.0, "parting_Zr1–Br4_Å": 3.49, "forming_Br4–Al6_Å": 2.56, "bonded": "Zr to 4 Al and 1 Zr; Br to 1 Al (×4); Al to 4 Al and 1 Zr; I to 1 Al (×2)"}, "after": {"eV_against_the_top_on_the_structures_mesh": -0.39, "parting_Zr1–Br4_Å": 4.84, "forming_Br4–Al6_Å": 2.43, "bonded": "Zr to 4 Al and 1 Zr; Br to 1 Al (×4); Al to 4 Al and 1 Zr; I to 1 Al; I to 2 Al"}}, "at_the_top": {"bonds_to_the_slab_Å": {"Zr1–Al(s)": [3.02, 3.02, 3.26, 3.29], "Zr1–Zr(s)": [3.04], "Br2–Al(s)": [2.63], "Br3–Al(s)": [2.62], "Br4–Al(s)": [2.86], "Br5–Al(s)": [2.6], "Al6–Zr(s)": [2.79], "Al6–Al(s)": [2.92, 2.94, 3.1, 3.1], "I7–Al(s)": [2.98], "I8–Al(s)": [2.74]}, "own_bonds_Å": {"Zr1–Br2": 2.68, "Zr1–Br3": 2.65, "Zr1–Br5": 2.69, "Br4–Al6": 2.56, "Al6–I7": 2.68, "Al6–I8": 2.85}, "bader_charge_e": -1.9, "bader_charges_e": {"Zr1": 1.36, "Br2": -0.69, "Br3": -0.68, "Br4": -0.77, "Br5": -0.69, "Al6": 0.95, "I7": -0.69, "I8": -0.7}, "work_function_eV": {"clean": 4.21, "with_it": 4.54}, "d_band_centre_of_the_bonded_atoms_when_clean_eV": 1.24, "largest_move_of_a_slab_atom_Å": 0.16, "wavenumbers_cm-1": "34i 20 30 34 35 47 51 56 70 75 78 82 90 91 93 97 98 125 167 179 187 227 233 291", "structure_Å": "Zr1 0.00 0.00 1.57; Br2 2.39 -0.53 2.65; Br3 -2.49 0.48 2.33; Br4 -1.40 -3.05 2.51; Br5 0.44 2.53 2.35; Al6 -3.55 -3.78 1.33; I7 -5.62 -2.71 2.65; I8 -3.52 -6.25 2.76; Zr(s) 0.39 0.18 -1.44; Al(s) 2.88 -0.31 0.08; Al(s) 0.98 -2.33 -0.09; Al(s) -2.28 0.74 -0.27; Al(s) -0.15 2.80 -0.17; Al(s) -1.02 -4.33 -0.02; Zr(s) -3.55 -3.87 -1.45; Al(s) -3.00 -6.38 0.07; Al(s) -6.21 -3.31 -0.21; Al(s) -4.20 -1.28 -0.39"}}, "notes": ["Past the top further bonds part, to give ZrBr3* + AlBrI* + I*, so the path doesn't end at the equation's products, and any backward rate follows only from detailed balance."], "run_times": ["a search for a fragment's poses with the learned potential PET-MAD (89 atoms): 825 s on 16 vCPUs (Intel Xeon).", "a search for a step's saddles with the learned potential PET-MAD (92 atoms): 2,680 s on 16 vCPUs (Intel Xeon).", "rev-vdW-DF2 search for a saddle and its ends in our DFT code, with the learned potential PET-MAD choosing the steps, 2 runs (92 atoms): 677 to 1,016 s each on 16 vCPUs (Intel Xeon).", "rev-vdW-DF2 relaxation of a slab in our DFT code (84 atoms): 34 s on 16 vCPUs (Intel Xeon).", "rev-vdW-DF2 single point on a slab in our DFT code, with a search for lower electronic states, 3 runs (84 to 92 atoms): 63 to 504 s each on 16 vCPUs (AMD EPYC, Intel Xeon).", "r²SCAN+rVV10 single point on a slab in our DFT code, with a search for lower electronic states, 2 runs (84 to 92 atoms): 99 to 362 s each on 16 vCPUs (AMD EPYC, Intel Xeon).", "optB88-vdW single point on a slab in our DFT code, with a search for lower electronic states, 2 runs (84 to 92 atoms): 33 to 56 s each on 16 vCPUs (AMD EPYC).", "RPBE single point on a slab in our DFT code, with a search for lower electronic states, 2 runs (84 to 92 atoms): 31 to 32 s each on 16 vCPUs (AMD EPYC).", "searches for saddles and their ends with a learned potential, and not DFT (92 atoms): 45 s on one shared H100.", "rev-vdW-DF2 force constants of an adsorbate by finite differences in our DFT code, 2 runs (92 atoms): 302 to 607 s each on 16 vCPUs (AMD EPYC, Intel Xeon)."]}